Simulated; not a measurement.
{"formula": "TiTa2Si2", "space_group": "P4/mbm", "property": "optical response and colour of a metal", "method": {"name": "r²SCAN", "program": "dft", "known_error": "In our tests on 21 metals, its reflectance near 633 nm missed the measured one by 4 percentage points in the median, but by 19 to 28 in copper, TiN and AuAl₂, and in an earlier test by 38 in VN."}, "notes": ["The spectrum is that of independent particles, without local fields or spin–orbit coupling. The free electrons' damping isn't calculated, but taken as 0.1 eV. The transitions between bands are smeared by 0.1 eV, and their lifetimes, which would smooth peaks and dips, are left out.", "A reflectance is a flat surface's at normal incidence, and the colour is that of its mirror reflection in daylight. They and ε are means over polarisations. The film is free-standing and has that mean ε, and the sunlight is AM1.5G. The sphere is far smaller than the wavelength, and a value for a range is a mean over photon energy. The dip is the lowest clear local minimum from 390 to 750 nm, and its place is only rough.", "The lowest plasmon is taken as the first energy at which ε₁ rises through zero with an ε₂ under 2, or under 5 if that zero is sharp. The strongest peak of energy loss can lie far higher. Over 8 eV ε₁ often grazes zero, so the plasmon can be many eV wide, and another zero could have counted. Its energy hasn't been tested against measurement."], "structure": {"cell": {"a": 6.625, "c": 3.496}, "sites": [["Ti", "2a", 0, 0, 0], ["Ta", "4h", 0.1721, 0.6721, 0.5], ["Si", "4g", 0.3725, 0.8725, 0]], "relaxed_in": "r²SCAN", "starting_structure": "a calculated one from the Open Quantum Materials Database"}, "values": {"unscreened_plasma_energy_of_free_electrons_eV": 2.63, "least_unscreened_plasma_energy_over_polarisations_eV": 2.45, "polarisation_of_plasmon_and_onset": "along c", "lowest_plasmon_eV": 20.48, "interband_onset_eV": null, "reflectance_percent": {"450 nm": 44, "550 nm": 53, "633 nm": 58, "650 nm": 58}, "permittivity_at_633_nm": {"ε1": -0.4, "ε2": 25}, "dip_in_reflectance": {"wavelength_nm": 440, "reflectance_percent": 43}, "interband_ε2": {"0.5 eV": 59, "0.75 eV": 53, "1 eV": 43, "1.25 eV": 35, "1.5 eV": 31, "2 eV": 24, "3 eV": 15, "5 eV": 12}, "plasmonic_quality_−ε1/ε2_at_633_nm": 0.02, "colour_CIELAB": {"L*": 78, "a*": 1, "b*": 9, "C*": 9}, "sunlight_absorbed_by_an_opaque_piece_percent": 43, "daylight_through_a_10_nm_film_percent": 23, "width_of_hyperbolic_range_eV": 0.0, "absorption_of_a_small_sphere_in_water_um2_per_um3": {"400 to 700 nm": 14, "700 to 1350 nm": 4.1}, "mean_interband_ε2_from_800_to_2500_nm": 43}, "ground_state": {"method": "r²SCAN", "program": "dft", "energy_above_hull_meV_per_atom": 5, "magnetic_order": "none"}, "notes_on_the_results": {"notes": ["The free electrons' plasma energy is 2.63 eV (2.5 across c and 2.9 along c). The plasmon is given for light polarised along c, where the crystal conducts best. That polarisation's ε₁ first rises through zero at 0.33 eV, but with an ε₂ of 109 that is too damped to count as a plasmon. The lowest zero that is sharp, or has little loss, is the plasmon at 20.48 eV.", "For light polarised along c, the ε₂ of the transitions between bands is already over 1 at 0.3 eV, the lowest energy that is looked at, so no onset is given. A clear window, in which it stays under 1 just above the plasmon, is looked for only where the plasmon lies under 5 eV.", "At 633 nm, by axis, ε is −3.1 + 26i across c and 5.0 + 24i along c. Depending on the polarisation, it reflects 60% across c and 54% along c, a contrast of 6 points.", "The absorption of a small sphere of it in water has no strong, clear peak between 0.5 and 5 eV, but rises to 39 μm² per μm³ by 5 eV. The sphere's plasmon needs ε₁ near −3.5 and a small ε₂.", "From 1.76 eV to 2.43 eV, ε₁ is negative for one polarisation and positive for another, and that is the widest of several such stretches. But to count as hyperbolic it has to be larger in size than ε₂ in both, and no such range is 0.05 eV wide. Within that stretch it comes nearest at 2.00 eV, where ε is −3.5 + 25i across c and 3.7 + 24i along c."]}, "run_times": {"this_property": ["r²SCAN single point with independent-particle optics (10 atoms, 400 k-points, 77 empty bands, k·p interpolation between the k-points): 39 min on 4 vCPUs (AMD EPYC)."]}}